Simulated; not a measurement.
{"what": "Modifying a surface, as before an etch: added N, on bare Au(100)", "coverage": "24 N atoms in the cell, which is 17.8 per nm², or 3/2 for each (1×1) cell of the unreconstructed face", "series": "The coverage changes, through 1, 4, 8, 12, 16 and 24 in the cell.", "method": "Plane-wave PAW DFT in our DFT code, with a smooth cutoff centred on 570 eV, a Γ-centred 3×3 mesh, a dipole correction, and Gaussian smearing of 0.2 eV, extrapolated to zero. Slabs and gases were relaxed in r²SCAN+rVV10. RPBE and rev-vdW-DF2 are single points on the r²SCAN+rVV10 structures and lattice, and of those only rev-vdW-DF2 has dispersion. The cell keeps the untreated lattice, so a modified layer can be strained. Energies have no zero-point, thermal or spin–orbit terms, and none is a barrier. Each slab's energy had a search for lower electronic states, spin-polarised ones included. Each gas is the lowest of a few shapes, in each functional's own lowest spin, which needn't be the measured ground state.", "starting_surface": "Au₈₀, over 134.5 Å². The slab was cut from the bulk crystal, with 5 atomic layers. The lowest 2 are held at the bulk's places. It lacks any reconstruction that needs a larger cell or another number of atoms, which the real clean face can have.", "search": "Basin hopping with short anneals, on the learned potentials PET-MAD-XS and PET-MAD-S (1.6), which have no spin, tried 15,752 structures, with the added atoms on the surface, in its bonds and beneath it. From the lowest, 200 more were tried on another learned potential. In at least one round the lowest there didn't count, as part of its layer had come off or stood too high. The lowest structures on like materials and with other added elements were also tried here, first on a learned potential. The surface's own atoms could move, but none was added or lost. A structure didn't count if a molecule had come off, if two like added atoms had bonded, if one lay among the held atoms, or if it stood over 6 Å above the starting top. DFT calculated 20 of them and relaxed 1, with PET-MAD-S choosing the optimiser's steps. DFT ranked them without spin, apart from the few that had a search for lower states, and then tried 19 of the others again with spin. The lowest in this cell needn't be the real surface's form, nor one that it can reach.", "known_errors": "This kind's check against measurements passed for structures, and missed for energies and levels. In r²SCAN+rVV10, 25 bond lengths of adatoms on metals, Si and Ge were off by a mean 1.3% (0.03 Å), and the commonest site was right in all 30 layers, though for I on Ni(100) the lowest structure was a rebuilt one, and not the measured overlayer. It overbound H, O, Cl and I on metals by a mean 12% of the bond to the free atom (0.41 eV in 14 cases, against a mark of 8%), and by 28% in the four with a halogen. On those 14, rev-vdW-DF2 erred by 12% and RPBE by 5%. They take the lowest calculated coverage, which can be below the measured one. In r²SCAN+rVV10, eight changes of a work function, ionisation energy or electron affinity were off by a mean 38% (0.51 eV, against a mark of 25%), and 11 of 12 measured signs were right. The largest error was 87% (2.6 eV), for O on diamond, where the search found a rebuilt layer that the real surface needn't have. Against nine measured enthalpies of reactions among main-group gases, the bare electronic energies were off by a mean 2% (0.16 eV) in r²SCAN+rVV10, 8% in RPBE, 5% in rev-vdW-DF2 and 2% in HSE06. Against four of tungsten's fluorides, which also lack spin–orbit coupling, r²SCAN+rVV10 overbound by a mean 7% (0.9 eV). Removal energies haven't been checked against measurements, and aren't etch rates. They can jump by several eV between coverages, with how well the hole heals. Of about 1,600 whose remaining atoms another calculation also reached, a fifth were over 10% lower with the rest in its lowest known form. RPBE's removal energies can be far below the others'. In one test each on Si, TiN and HfO₂, relaxing the slabs in RPBE at its own volume raised them by 1, 5 and 19% (up to 0.65 eV), which closed under a fifth of that difference. A second search, twice as hard and from another seed, ended over 0.05 eV a cell above or below the first in 3 of 78 plain overlayers, and in 33 of 76 rebuilt layers. Those 33 differed by a median 3% of the mean reaction energy (0.04 eV), and four by over 10%. On the same structures and one k-point, VASP differed from our DFT code by a mean 0.7% in both 173 reaction energies (0.01 eV) and 100 removal energies (0.03 eV). Lower structures can still have been missed. A rebuilt layer's shift of levels depends on the structure that its search ended in, which all the methods share. In 76 such layers a second search moved it by a mean 22% (0.24 eV) in r²SCAN+rVV10, and by up to 2 eV, with a change of sign. It moved 78 plain overlayers' shifts by a mean 4%, and seven of those by 0.05 to 0.5 eV.", "doubts": ["Some of these results are doubtful; see the notes after them."], "lowest_structure_in_r²SCAN+rVV10": "Back bonds broken in the cell: 100. Added atoms that lie beneath a neighbour: 16. Atoms other than H, N, O, S and halogens that lie over 1.2 Å from the starting places that they best match: 24 Au (up to 3.2 Å; 16 lifted by over 1.5 Å, and at most 3.2). With so many moved, another matching of the atoms could give far fewer broken and new bonds. New bonds among the surface's own atoms: 8 Au–Au.", "reaction_energies_eV (negative is downhill)": [{"reaction": "1/2 N₂(g) → N(surface)", "mean_from_the_starting_surface": {"r²SCAN+rVV10": 2.18, "RPBE": 2.51, "rev-vdW-DF2": 2.17}, "methods_on_its_sign": "they agree", "mean_from_16_to_24_in_the_cell": {"r²SCAN+rVV10": 2.15, "RPBE": 2.42, "rev-vdW-DF2": 2.11}}, {"reaction": "N(g) → N(surface)", "mean_from_the_starting_surface": {"r²SCAN+rVV10": -2.62, "RPBE": -2.54, "rev-vdW-DF2": -2.99}, "methods_on_its_sign": "they agree"}, {"reaction": "NH₃(g) → N(surface) + 3/2 H₂(g)", "mean_from_the_starting_surface": {"r²SCAN+rVV10": 3.17, "RPBE": 3.32, "rev-vdW-DF2": 3.01}, "methods_on_its_sign": "they agree"}], "taking_off_an_atom": {"about": "The energy to take one atom of the surface into the gas, alone or with ligands from within 5 Å. PET-MAD-S ranked up to 12 unlike atoms that have enough within that reach, mostly with only their own and the nearest others, and DFT relaxed what the easiest of those left behind. That had no further search, so each value is an upper bound on its reaction's energy in this cell. A lone atom was taken from a modified site. Bonds and moves are net changes, since a like atom can drop into the hole. Only these products were tried.", "from_this_surface": [{"leaves_as": "Au(g)", "its_unpaired_electrons_in_r²SCAN+rVV10": 1, "energy_eV": {"r²SCAN+rVV10": 2.51, "RPBE": 0.28, "rev-vdW-DF2": 1.61}, "methods_on_the_sign": "they agree", "bonds_cut": {"Au–Au": 4, "Au–N": 4}, "net_bonds_gained_by_the_rest": {"N–N": 2, "Au–Au": -2}, "atoms_tried": 3, "largest_move_of_the_rest_Å": 0.88}], "from_the_starting_surface": [{"leaves_as": "Au(g)", "its_unpaired_electrons_in_r²SCAN+rVV10": 1, "energy_eV": {"r²SCAN+rVV10": 4.23, "RPBE": 2.85, "rev-vdW-DF2": 3.81}, "methods_on_the_sign": "they agree", "bonds_cut": {"Au–Au": 8}, "atoms_tried": 1, "largest_move_of_the_rest_Å": 0.12}]}, "the_modified_layer": {"about": "All in r²SCAN+rVV10, as means over each group. For the surface's own atoms, two numbers are the values before and after the modification. Bonds are judged by distance. A back bond joins two of the starting surface's atoms, other than H and terminal groups, and counts as broken once it's 25% longer or another atom has gone into it. ICOHP (more negative for a stronger covalent bond, and not a bond energy) and the bond order ICOBI come from our DFT code's own, still provisional projection, and compare only between bonds of the same elements. Bader's charges are left out where their basins are in doubt. Löwdin's depend on the projection, and show only trends.", "added_atoms": [{"atoms": "16 N, bonded to 4 Au, with at least one of those over 0.6 Å above it", "height_over_those_Å": -0.06, "Bader_charge_e": -0.89, "Löwdin_charge_e": -1.02, "N–Au": {"length_Å": 2.05, "range_Å": [2.02, 2.13], "ICOHP_eV": -3.49, "ICOBI": 0.45}}, {"atoms": "8 N, bonded to 3 Au", "height_over_those_Å": 0.57, "Bader_charge_e": -0.74, "Löwdin_charge_e": -0.83, "N–Au": {"length_Å": 1.974, "range_Å": [1.94, 1.99], "ICOHP_eV": -4.23, "ICOBI": 0.56}}], "lowest_and_highest_added_atom_over_the_starting_top_Å": [-2.47, 2.99], "mean_distance_to_the_nearest_like_added_atom_Å": {"N": 2.8}, "the_surface's_atoms": [{"atoms": "8 Au, bonded to 1 N of the added atoms", "rise_Å": -0.03, "Bader_charge_e": [0.01, 0.19], "change_of_Löwdin_charge_e": 0.18, "back_bonds_an_atom": {"before": 12.0, "kept": 10.0, "broken": 2.0}, "kept_back_bonds": {"to": "Au", "length_Å": [2.9, 2.957], "ICOHP_eV": [-0.67, -0.58], "ICOBI": [0.093, 0.087]}}, {"atoms": "12 Au, bonded to 2 N of the added atoms", "rise_Å": 1.08, "Bader_charge_e": [0.01, 0.4], "change_of_Löwdin_charge_e": 0.39, "back_bonds_an_atom": {"before": 10.7, "kept": 6.0, "broken": 4.7, "new": {"Au": 0.7}}, "kept_back_bonds": {"to": "Au", "length_Å": [2.892, 3.135], "ICOHP_eV": [-0.65, -0.35], "ICOBI": [0.096, 0.051]}}, {"atoms": "4 lifted Au, bonded to 2 N of the added atoms", "rise_Å": 3.2, "Bader_charge_e": [-0.05, 0.52], "change_of_Löwdin_charge_e": 0.59, "back_bonds_an_atom": {"before": 8.0, "kept": 2.0, "broken": 6.0}, "kept_back_bonds": {"to": "Au", "length_Å": [2.899, 2.899], "ICOHP_eV": [-0.83, -0.58], "ICOBI": [0.142, 0.071]}}, {"atoms": "12 lifted Au, bonded to 4 N of the added atoms", "rise_Å": 1.88, "Bader_charge_e": [-0.03, 0.93], "change_of_Löwdin_charge_e": 1.03, "size_of_the_Hirshfeld_moment_μB": [0, 0.09], "back_bonds_an_atom": {"before": 9.3, "kept": 3.3, "broken": 6.0}, "kept_back_bonds": {"to": "Au", "length_Å": [2.893, 3.013], "ICOHP_eV": [-0.7, -0.07], "ICOBI": [0.11, 0.019]}}], "broken_back_bonds_in_the_cell": 100, "the_cell's_net_and_summed_absolute_moments_μB": {"after": [-0.0, 5.3]}}, "levels_eV": {"work_function_before_and_after": {"r²SCAN+rVV10": [5.12, 5.44], "RPBE": [4.85, 5.3], "rev-vdW-DF2": [5.31, 5.74]}, "its_change": {"r²SCAN+rVV10": 0.32, "RPBE": 0.45, "rev-vdW-DF2": 0.43}}, "other_structures": {"others_that_r²SCAN+rVV10_relaxed_to_within_0.01_to_0.2_eV_a_cell": 0}, "structure": {"about": "Relaxed in r²SCAN+rVV10, in Cartesian Å, and without its 32 deepest atoms.", "cell": [[11.597, 0.0, 0.0], [0.0, 11.597, 0.0], [0.0, 0.0, 28.0]], "added": ["N 4.35 5.32 13.17", "N 7.25 5.32 13.17", "N 10.15 5.32 13.17", "N 1.45 5.32 13.17", "N 1.45 9.18 13.17", "N 4.35 9.18 13.17", "N 7.25 9.18 13.17", "N 10.15 9.18 13.17", "N 1.45 3.49 11.08", "N 4.35 3.49 11.08", "N 7.25 3.49 11.08", "N 10.15 3.49 11.08", "N 1.45 11.01 11.07", "N 4.35 11.01 11.07", "N 7.25 11.01 11.07", "N 10.15 11.01 11.07", "N 1.45 8.66 7.71", "N 4.35 8.66 7.71", "N 7.25 8.66 7.71", "N 10.15 8.66 7.71", "N 4.35 5.84 7.71", "N 7.25 5.84 7.71", "N 10.15 5.84 7.71", "N 1.45 5.84 7.71"], "others": ["Au 4.35 7.25 13.38", "Au 7.25 7.25 13.38", "Au 10.15 7.25 13.38", "Au 1.45 7.25 13.38", "Au 2.90 4.35 12.21", "Au 5.80 4.35 12.21", "Au 8.70 4.35 12.21", "Au 11.60 4.35 12.21", "Au 0.00 10.15 12.21", "Au 2.90 10.15 12.21", "Au 5.80 10.15 12.21", "Au 8.70 10.15 12.21", "Au 1.45 1.45 10.93", "Au 4.35 1.45 10.93", "Au 7.25 1.45 10.93", "Au 10.15 1.45 10.93", "Au 4.35 4.69 9.40", "Au 7.25 4.69 9.40", "Au 10.15 4.69 9.40", "Au 1.45 4.69 9.40", "Au 1.45 9.81 9.40", "Au 4.35 9.81 9.40", "Au 7.25 9.81 9.40", "Au 10.15 9.81 9.40", "Au 5.80 2.79 8.01", "Au 8.70 2.79 8.01", "Au 11.60 2.79 8.01", "Au 2.90 2.79 8.01", "Au 0.00 0.11 8.01", "Au 2.90 0.11 8.01", "Au 5.80 0.11 8.01", "Au 8.70 0.11 8.01", "Au 5.80 7.25 7.68", "Au 8.70 7.25 7.68", "Au 0.00 7.25 7.68", "Au 2.90 7.25 7.68", "Au 4.35 4.47 6.07", "Au 7.25 4.47 6.07", "Au 10.15 4.47 6.07", "Au 1.45 4.47 6.07", "Au 4.35 10.03 6.07", "Au 7.25 10.03 6.07", "Au 10.15 10.03 6.07", "Au 1.45 10.03 6.07", "Au 4.35 1.45 6.00", "Au 7.25 1.45 6.00", "Au 10.15 1.45 6.00", "Au 1.45 1.45 6.00"]}, "second_code": {"method": "r²SCAN+rVV10 single points on the same structures, in our DFT code and in VASP (600 eV), in eV. Both use one k-point, so they compare the codes and aren't converged values.", "1/2 N₂(g) → N(surface)": {"our DFT code": 2.21, "VASP": 2.23}}, "notes_on_the_results": {"doubts": ["It's magnetic in r²SCAN+rVV10 (5.3 μB over all atoms) but hardly or not at all in rev-vdW-DF2, so that may be r²SCAN's known excess of magnetism."]}, "run_times": ["r²SCAN+rVV10 relaxation of the starting surface in our DFT code, with other functionals' single points (80 atoms): 1,830 s on 16 vCPUs (AMD EPYC).", "r²SCAN+rVV10 relaxations of a gas in our DFT code, with other functionals' single points, 5 runs (1 to 4 atoms): 29 to 352 s each on 8 vCPUs (AMD EPYC, Intel Xeon).", "relaxations with the treatment undone, on the learned potential PET-MAD-S (1.6): 30 s on 32 vCPUs (AMD EPYC 9755).", "r²SCAN+rVV10 relaxations of the surfaces that products leave behind, in our DFT code, with other functionals' single points, 2 runs (79 to 103 atoms): 999 to 14,256 s each on 32 vCPUs (AMD EPYC, Intel Xeon 6975P-C).", "basin hopping on the learned potentials PET-MAD-XS and PET-MAD-S (1.6), 2 runs (104 atoms): 1,696 to 2,646 s each on 16 vCPUs (AMD EPYC).", "relaxations with a learned potential, and not DFT, 2 runs (104 atoms): 2 to 29 s each on one shared H100.", "r²SCAN+rVV10 relaxations of a coverage's candidates in our DFT code, with other functionals' single points, 2 runs (104 atoms): 6,072 to 8,215 s each on 32 vCPUs (AMD EPYC).", "single point with r²SCAN+rVV10 in our DFT code, 2 runs (80 to 104 atoms): 358 to 1,130 s each on 16 vCPUs (AMD EPYC 9755)."]}